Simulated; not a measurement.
{"formula": "Ni2ZrSb", "space_group": "P6_3/mmc", "property": "vacancy", "of": {"defect": "Sb vacancy", "ends_as": "Ni on Sb's site, 4.1 Å from a vacancy of Ni", "charge": 0}, "method": {"name": "r²SCAN supercell, relaxed in a fixed cell", "program": "dft", "known_error": "In 25 pure metals the vacancy's energy was 0.3 eV from the measured one on average and up to 1.1 eV off; no alloy or metallic compound was checked, and of magnetic compounds only two oxides, whose O vacancies were 0.3 and 0.9 eV too high."}, "notes": ["It is in a supercell of 56 atoms that repeats every 9.3 Å.", "In the compound the chemical potential of Sb is at most its element's, and wherever it is lower, the vacancy costs less by as much.", "The values leave out spin–orbit coupling."], "caution": "Some of these results are doubtful; see the notes after them.", "values": {"formation_energy_with_its_atom_put_in_its_element_eV": 2.24, "the_same_with_no_atom_moved_eV": 3.58, "element_as": "rhombohedral Sb (space group R-3m)", "change_of_net_moment_muB": null}, "structure": {"cell": {"a": 4.195, "c": 8.294}, "sites": [["Ni", "4f", "1/3", "2/3", 0.596], ["Zr", "2c", "1/3", "2/3", 0.25], ["Sb", "2a", 0, 0, 0]], "relaxed_in": "r²SCAN", "starting_structure": "a calculated one from the Open Quantum Materials Database"}, "ground_state": {"method": "r²SCAN", "program": "dft", "energy_above_hull_meV_per_atom": 30, "magnetic_order": "none"}, "notes_on_the_results": {"notes": ["Relaxing moves the nearest atoms: 6 Ni by 0.10 Å inwards on average. One Ni atom moves into the empty site and leaves its own, so the defect is an antisite, 4.1 Å from a vacancy of Ni. The distances that shorten by 0.4 Å or more, to under 3.6 Å, are 2 Ni–Ni from 4.91 to 2.45 Å, 1 Ni–Ni from 6.38 to 2.45 Å, 2 Ni–Ni from 4.80 to 2.47 Å, 1 Ni–Zr from 5.01 to 3.07 Å, 2 Ni–Zr from 6.86 to 3.13 Å and 1 Ni–Zr from 5.42 to 3.13 Å.", "A learned potential (PET-OMat) gave DFT its first guess, and found no other low minimum by pushing the atoms around this vacancy. The potential also relaxed nearby atoms of other elements into the empty site. Only its lowest result was a further starting structure for DFT, with one Ni moved in from 4.1 Å away, though the nearest Ni lies at 2.5 Å. That led to the lowest form. A form with the site still empty could persist behind a barrier, which wasn't calculated. Such a search can miss a still lower form. Also relaxed: the same site from its first guess, 1.00 eV higher (its largest move is Ni's 0.18 Å).", "It came out with a moment of 1.4 μB, which isn't settled, since r²SCAN gives false moments to some non-magnetic metals."]}, "run_times": {"this_property": ["The learned potential PET-OMat, relaxations of a supercell with a vacancy (55 atoms, 1 defect position): 47 s on 16 vCPUs (AMD EPYC).", "r²SCAN relaxation in a fixed cell (55 atoms, 3×3×3 k-mesh, 4 steps): 74 s on 16 vCPUs (Intel Xeon).", "r²SCAN single point, 5 runs: from 38 s (55 atoms, 3×3×3 k-mesh) to 5.9 min (55 atoms, 210 k-points) on 16 vCPUs, summing to 11 min.", "r²SCAN single point (8 atoms, 189 k-points): 30 s on 4 vCPUs (AMD EPYC).", "r²SCAN relaxation in a fixed cell, 3 runs (3×3×3 k-mesh, 4 steps): from 3.5 min (55 atoms) to 8.0 min (55 atoms, spin-polarised) on 16 vCPUs (Intel Xeon), summing to 16 min.", "r²SCAN single point, 4 runs (55 atoms, 3×3×3 k-mesh, spin-polarised): 3.4 to 8.2 min each on 16 vCPUs (Intel Xeon), summing to 23 min.", "r²SCAN single point (55 atoms, 210 k-points, spin-polarised): 7.7 min on 32 vCPUs (Intel Xeon).", "Together these used 18 vCPU-hours.", "Its runs, timed or not, include those on the perfect crystal, but not any shared ones behind its element's energy.", "Besides those, the learned potential PET-OMat, relaxations with an atom of another element moved into the empty site: 8 min on 16 vCPUs (AMD EPYC), for 64 vacancies at once."]}}